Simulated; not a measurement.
{"formula": "K2CdI2F2", "space_group": "I4/mmm", "property": "band gap", "method": {"name": "HSE06, without phonons or spin–orbit coupling, but for the values that name the coupling", "program": "dft", "known_error": "In our tests on 31 oxides and halides of Zn, Cd, Ga, In, Ge, Sn or Sb, HSE06's gap was nearly always narrower than the measured one, by 0.55 eV on average."}, "notes": ["The change that spin–orbit coupling makes to the gap is from HSE06 made self-consistent with it.", "Coordinates of k are in the reciprocal axes of the conventional cell."], "caution": "The crystal's structure or ground state is in some doubt; see the notes after the results.", "structure": {"cell": {"a": 4.634, "c": 17.009}, "sites": [["K", "4e", 0, 0, 0.3963], ["Cd", "2a", 0, 0, 0], ["I", "4e", 0, 0, 0.1676], ["F", "4c", 0, 0.5, 0]], "relaxed_in": "r²SCAN+rVV10", "starting_structure": "a calculated one, made by putting other elements into a structure from the Materials Project or the Crystallography Open Database and relaxing it with the learned potential PET-OMat"}, "values": {"band_gap_eV": 3.74, "gap_type": "indirect", "valence_top_at": "zone-boundary point k = (0, 0, 1)", "conduction_bottom_at": "Γ", "least_direct_gap_eV": 3.78, "least_direct_gap_at": "Γ", "band_gap_with_spin_orbit_eV": 3.39, "least_direct_gap_with_spin_orbit_eV": 3.44}, "ground_state": {"method": "r²SCAN+rVV10", "program": "dft", "energy_above_hull_meV_per_atom": 4, "band_gap_eV": 3.09, "band_gap_with_spin_orbit_eV": 2.78, "magnetic_order": "none"}, "notes_on_the_results": {"notes": ["The remaining notes are on the crystal's structure and ground state.", "The crystal's strongest bonds, judged by their lengths, formed layers before its relaxation, and now form a three-dimensional network."]}, "run_times": {"this_property": ["HSE06 single point with band energies, 2 runs (7 atoms, bands at 1 k-point): 4 s (32 k-points) and 9 s (25 k-points) on 16 vCPUs.", "HSE06+SOC single point with band energies (7 atoms, 25 k-points, bands at 1 k-point): 36 s on 16 vCPUs (Intel Xeon).", "Together these used 13 vCPU-minutes."]}}